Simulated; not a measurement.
{"material": "amorphous Al₇₀Ta₂₄Si₆ oxide", "family": "silicate, aluminate and oxynitride glasses", "design": {"Al": 70, "Mg": 0, "Sr": 0, "La": 0, "Y": 0, "Sc": 0, "Ta": 24, "Ti": 0, "nitrogen": 0}, "nominal_atomic_percent": {"Al": 25.27, "Ta": 8.66, "Si": 2.17, "O": 63.9}, "method": "A learned potential (a NEP fitted to r²SCAN) cooled 16 melts of about 401 atoms from 3236 K at 7 K/ps in LAMMPS. Anions were kept from pairing in the melts, and any percentage of N in the name is of the anions. The densities and neighbours are the potential's, at 300 K, over the 16 that stayed amorphous. The mean coordination counts the anions around a cation, which lie within 2.4 Å of Al, 2.1 Å of Si and 2.6 Å of Ta. The neighbours are counted in the same way. The rest are means over small cells, which the potential quenched faster. r²SCAN in the DFT code relaxed the atoms without spin, in a cell whose volume the potential had set, and HSE06 was run on the result. A gap lies between a cell's highest filled and lowest empty levels at Γ, so tail and defect states count. The formation energy is from the elements' crystals and O₂ and N₂ molecules, with no correction. The quench is many orders of magnitude faster than any real melt's, and the glass has no hydrogen or pores, so a deposited film may be denser or lighter. This composition may crystallise or unmix when it is really melted.", "check_against_measurements": {"summary": "This method's density was compared with 56 measurements on bulk silicate, aluminate and oxynitride glasses, of which 23 were new after the potential's last refit. It was 4% low on average and 11% low at worst, in the only glass with Ta, and a change between two glasses was off by 3.7% (root mean square). Only one glass had Ti, and every one with nitrogen also had Mg, Sr, Sc, Y or La. The number density is the same quantity over the known mean mass, so it has the same errors. No deposited film was compared, and nor was any gap, formation energy or coordination number.", "properties": {"density": {"bar": "met", "least_change_taken_as_resolved": "8%"}, "number density": {"bar": "met", "least_change_taken_as_resolved": "8%"}}}, "density_g_per_cm3": {"mean": 4.382, "standard_error": 0.024}, "atoms_per_nm3": {"mean": 79.16, "standard_error": 0.42}, "mean_coordination": {"mean": 4.715, "standard_error": 0.014}, "formation_energy_ev_per_atom": {"mean": -3.062, "standard_error": 0.003}, "r2scan_gap_ev": {"mean": 3.906, "standard_error": 0.091}, "hse06_gap_ev": {"mean": 5.084, "standard_error": 0.089}, "each_glass_density_g_per_cm3": [4.592, 4.454, 4.288, 4.388, 4.517, 4.342, 4.326, 4.34, 4.347, 4.511, 4.396, 4.33, 4.284, 4.414, 4.229, 4.355], "neighbours": {"Al": {"O": {"number": 4.495, "distance_angstrom": 1.826}}, "Si": {"O": {"number": 4.014, "distance_angstrom": 1.634}}, "Ta": {"O": {"number": 5.531, "distance_angstrom": 1.993}}}, "small_cells": {"asked": 6, "relaxed": 6, "with_hse06": 6, "whose_relaxation_ended_early": 0, "with_crystalline_order": 0}, "run_times": ["a learned potential's quench at 7 K/ps in LAMMPS, 4 melts to a run, 4 runs (399 to 402 atoms): 3,178 to 3,744 s each on 4 vCPUs (AMD EPYC).", "a learned potential's quench of 6 small cells in LAMMPS (83 atoms): 284 s on 4 vCPUs (AMD EPYC).", "r²SCAN relaxation, 6 runs (78 to 83 atoms): 42 to 73 s each on 16 vCPUs (Intel Xeon).", "r²SCAN single point, 6 runs (78 to 83 atoms): 8 to 18 s each on 16 vCPUs (Intel Xeon).", "HSE06 single point, 6 runs (78 to 83 atoms): 12 to 40 s each on 16 vCPUs (AMD EPYC, Intel Xeon)."]}